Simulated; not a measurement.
{"formula": "K3Sb", "space_group": "P6_3/mmc", "property": "Mössbauer parameters", "of": {"nucleus": "121Sb"}, "method": {"name": "r²SCAN+rVV10", "program": "dft", "known_error": "In our tests its isomer shifts missed 16 measured ones by 0.5 mm/s on average, and its quadrupole couplings missed 83 measured ones of various elements, three of them Sb's, by 10% in the median."}, "notes": ["The parameters are for atoms at rest. Velocities are for the γ ray of 37.13 keV. The coupling is eQVzz, for the ground level's tabulated quadrupole moment Q of −543 mb (Stone, IAEA, INDC(NDS)-0833, 2021).", "The isomer shift is against InSb, from the density at the nucleus by a straight line that is fitted to the measured shifts of 16 sites. In our tests that line put InSb itself at +0.47 mm/s, and not at zero. How well it ranks similar crystals hasn't been tested.", "Spin–orbit coupling is left out, which can move the gradients at and beside Sb. In our tests it moved some heavy elements' by next to nothing, and Bi's in Bi₂Se₃ by over half.", "The remaining notes are on the crystal's structure and ground state.", "Without spin–orbit coupling, a narrow gap in r²SCAN+rVV10 of a compound of Sb, Te, Hg or Tl can be too wide as well as too narrow.", "With spin–orbit coupling a gap in r²SCAN+rVV10 is usually too narrow, so it needn't be nearer the real one than the gap without."], "structure": {"cell": {"a": 6.029, "c": 10.675}, "sites": [["K", "2b", 0, 0, 0.25], ["K", "4f", "1/3", "2/3", 0.5832], ["Sb", "2c", "1/3", "2/3", 0.25]], "relaxed_in": "r²SCAN+rVV10", "starting_structure": "a measured one from the Crystallography Open Database"}, "values": {"sites": {"Sb": {"isomer_shift_mm_per_s": 0.94, "quadrupole_coupling_mm_per_s": -1.3, "Vzz_1e21_V_per_m2": 2.96, "asymmetry": 0, "Vzz_axis": "along c (towards a neighbouring K)"}}}, "ground_state": {"method": "r²SCAN+rVV10", "program": "dft", "energy_above_hull_meV_per_atom": 0, "magnetic_order": "none"}, "notes_on_the_results": {"notes": ["By Löwdin's projections, Sb's valence shell holds 1.77 s and 4.78 p electrons, of which the p orbital along the axis of Vzz holds 1.57 electrons, and the two across it 1.60 each on average. These counts move charge from anions to cations, so they compare only between sites with like neighbours, and to about 0.03 electron. In our tests an imbalance of under 0.2 electron followed the gradient poorly. In a few test crystals an s electron was worth about −19 mm/s of shift, and a p electron +1."]}, "run_times": {"this_property": ["r²SCAN+rVV10 single point with electric field gradients (8 atoms, 144 k-points): 11 s on 4 vCPUs (AMD EPYC).", "r²SCAN+rVV10 single point (8 atoms, 144 k-points): 15 s on 4 vCPUs (AMD EPYC).", "Together these used 1.7 vCPU-minutes."]}}